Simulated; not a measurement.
{"formula": "SrMg2Pt4Ge4", "space_group": "I-42m", "property": "orbital make-up of the electronic states", "method": {"name": "r²SCAN, with Löwdin's projections of the states", "program": "our DFT code", "known_error": "In our tests on 61 crystals, our DFT code and VASP agreed within 0.05 eV on a centre and 1 point on a share nine times in ten, but another choice of orbitals often changes a share by 10 to 60% of itself, and typically moves a centre by 0.1 eV, or by 0.3 for an early metal's d and 0.7 for a metal's p."}, "notes": ["Our DFT code projects the states on free atoms' orbitals, made orthogonal by Löwdin's method, and our own script averages over energy, so counts and shares are approximate.", "A shell's centre is the mean energy of the middle 80% of its filled states, over all its element's atoms, and its marks are the means around their 10% and 90% points. Its count includes its share of the bonds, so a formally empty shell has one too.", "Energies are from the Fermi level, and states are counted down to −12 eV, or −17 for Ge 4s and Ge 4p. A shell may have gaps between its marks, so its centre is a mean and needn't be a level. Weight in a distant band can pull a mark far out, and the centre too.", "Densities of states are of both spins, and are converged to about 5%, except beside narrow peaks and in dips. Those at the Fermi level are averaged over about 0.1 eV, so beside a steep edge they take in its tail.", "The rest of the states lies in shells that aren't named, such as most elements' outer s, or in no orbital, as between the atoms. Most metals' empty p shells aren't projected on, so their neighbours' counts and shares take in part of that weight.", "The empty d shell of Sr is projected on for the shares, and not for the counts.", "The d shell of Sr is wide enough to take in part of the neighbours' states, so its weight at the Fermi level can be too high.", "These states are calculated without spin–orbit coupling, which would split Pt 5d."], "structure": {"cell": {"a": 7.037, "c": 8.696}, "sites": [["Sr", "2a", 0, 0, 0], ["Mg", "4c", 0, 0.5, 0], ["Pt", "8i", 0.1727, 0.1727, 0.4002], ["Ge", "8i", 0.1788, 0.1788, 0.686]], "relaxed_in": "r²SCAN", "starting_structure": "a calculated one, made by putting other elements into a structure from the Materials Project or the Crystallography Open Database and relaxing it with the learned potential PET-OMat"}, "values": {"filled_shells": {"Pt 5d": {"electrons_per_atom": 9.1, "centre_eV": -4.21, "lower_mark_eV": -6.1, "upper_mark_eV": -2.5}, "Ge 4s": {"electrons_per_atom": 1.6, "centre_eV": -9.19, "lower_mark_eV": -11.0, "upper_mark_eV": -2.9}, "Ge 4p": {"electrons_per_atom": 3.1, "centre_eV": -3.77, "lower_mark_eV": -6.5, "upper_mark_eV": -0.8}}, "states_at_the_fermi_level_per_eV_per_atom": 0.32, "mean_states_per_eV_per_atom_in_ranges_from_the_fermi_level": {"−1.5 to 0 eV": 0.3, "−0.3 to 0 eV": 0.25, "0 to 0.3 eV": 0.36, "0 to 1.5 eV": 0.33}, "shares_at_the_fermi_level_percent": {"Ge 4p": 49, "Pt 5d": 24, "Sr 4d": 9, "Ge 4s": 6, "the rest": 12}, "states_at_the_fermi_level_per_eV_per_atom_of_its_element": {"Sr 4d": 0.33, "Pt 5d": 0.21, "Ge 4s": 0.05, "Ge 4p": 0.44}}, "ground_state": {"method": "r²SCAN", "program": "our DFT code", "energy_above_hull_meV_per_atom": 36, "magnetic_order": "none"}, "notes_on_the_results": {"notes": ["Within 1.5 eV of the Fermi level the density of states, per eV and atom and averaged over about 0.1 eV, is highest (0.50) at the lower end of that range. Within 1.5 eV of the Fermi level it is lowest (0.17) at +0.65 eV."]}, "run_times": {"this_property": ["Our DFT code, r²SCAN single point with density of states, 2 runs (11 atoms, 7×7×7 k-mesh, 13×13×13 k-mesh for the density of states): 51 to 60 s each on 16 vCPUs.", "Of these, the runs added for the analysis of the shells (methods run: r²SCAN) used 14 vCPU-minutes.", "Of these, the runs added for the analysis of the Fermi level (methods run: r²SCAN) used 16 vCPU-minutes.", "A calculation may also rest on runs that weren't added for it."]}}